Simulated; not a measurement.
{"formula": "Sc6Al2N", "space_group": "Fm-3m", "property": "Raman spectrum", "method": {"name": "harmonic modes at Γ, from force constants by displacements in r²SCAN", "program": "The DFT code, with our own scripts for the modes and their symmetries", "known_error": "In our tests on 8 metals, half of 23 measured Raman lines were met within 2.1%, but three were 13 to 15% off."}, "notes": ["Only a few kinds of bond are examined in naming a mode's motion, so it may also stretch others.", "The lines' areas aren't calculated.", "Scattering by magnons is left out.", "The k-points can move a metal's low modes far: in our tests a denser mesh raised one by half in one metal, and made a large imaginary one real in another."], "caution": "Some of these results are doubtful; see the notes after them.", "structure": {"cell": {"a": 8.867}, "sites": [["Sc", "24e", 0.2454, 0, 0], ["Al", "8c", 0.25, 0.25, 0.25], ["N", "4a", 0, 0, 0]], "relaxed_in": "r²SCAN", "starting_structure": "a calculated one from the Alexandria database"}, "values": {"lines_allowed_by_symmetry": 4, "strongest_line_cm-1": null, "strongest_line_percent_of_area": null, "strongest_line_efficiency_1e-9_per_cm_per_sr": null, "total_efficiency_1e-9_per_cm_per_sr": null, "lines": [{"frequency_cm-1": 200, "symmetry": "T2g", "kinetic_energy_and_motion": "Sc 51%, Al 49%"}, {"frequency_cm-1": 223, "symmetry": "Eg", "kinetic_energy_and_motion": "Sc 100%; stretches Sc–N antisymmetrically"}, {"frequency_cm-1": 237, "symmetry": "T2g", "kinetic_energy_and_motion": "Al 51%, Sc 49%"}, {"frequency_cm-1": 326, "symmetry": "A1g", "kinetic_energy_and_motion": "Sc 100%; stretches Sc–N symmetrically"}], "optical_modes_by_where_symmetry_allows_them": {"Raman": "A1g + Eg + 2T2g", "infrared": "3T1u", "neither Raman nor infrared": "T1g + T2u"}}, "ground_state": {"method": "r²SCAN", "program": "dft", "energy_above_hull_meV_per_atom": 50, "magnetic_order": "ferromagnetic", "kind_of_order_is_decided_in_this_method": false}, "notes_on_the_results": {"notes": ["In r²SCAN the crystal has no gap, so any laser would be in resonance.", "A separate calculation of its harmonic spectrum, by frozen waves, found no imaginary mode at its own wavevectors.", "The remaining notes are on the crystal's structure and ground state.", "The magnetic order is undecided, since the lowest states are too close to rank with confidence. DFT often gives a metal weak moments that the real one lacks, so this one's may not be real."]}, "run_times": {"this_property": ["r²SCAN finite-difference Γ-point phonons with their ground state (9 atoms, 8×8×8 k-mesh, spin-polarised): 1.7 min on 16 vCPUs (Intel Xeon)."]}}